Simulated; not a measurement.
{"formula": "CsTl2AcI6", "space_group": "R3", "property": "electric field gradients and quadrupole couplings", "method": {"name": "r²SCAN+rVV10", "program": "dft", "known_error": "In our tests on 74 crystals, 83 quadrupole couplings of various elements lay typically 10% from the measured ones, and within 25% four times in five, though small ones can be far off."}, "notes": ["The gradients are for atoms at rest. Vzz is the tensor's principal value of largest size. A coupling is the size of eQVzz/h, for the isotope's tabulated quadrupole moment Q (Stone, IAEA, INDC(NDS)-0833, 2021). A site's number counts its element's sites in the structure's order.", "Spin–orbit coupling is left out, which can move the gradients at and beside Tl and I. In our tests it moved some heavy elements' by next to nothing, and Bi's in Bi₂Se₃ by over half.", "We haven't compared a gradient at Tl1, Tl2 and Ac with measurement, so the known error doesn't cover it.", "The remaining notes are on the crystal's structure and ground state.", "Without spin–orbit coupling, the gap in r²SCAN+rVV10 of a halide of Tl or Pb is typically about 10% too narrow.", "With spin–orbit coupling a gap in r²SCAN+rVV10 is usually too narrow, so it needn't be nearer the real one than the gap without."], "values": {"sites": {"Cs": {"Vzz_1e21_V_per_m2": 3.86, "asymmetry": 0.0, "isotope": "133Cs", "quadrupole_coupling_size_MHz": 0.32, "highest_NQR_line_MHz": 0.069}, "Tl1": {"Vzz_1e21_V_per_m2": 0.123, "asymmetry": 0.0}, "Tl2": {"Vzz_1e21_V_per_m2": 1.07, "asymmetry": 0.0}, "Ac": {"Vzz_1e21_V_per_m2": -3.42, "asymmetry": 0.0}, "I1": {"Vzz_1e21_V_per_m2": -8.73, "asymmetry": 0.75, "Vzz_axis": "at 87° to its shortest bond (to Ac)", "isotope": "127I", "quadrupole_coupling_size_MHz": 145, "highest_NQR_line_MHz": 40.0}, "I2": {"Vzz_1e21_V_per_m2": -9.2, "asymmetry": 0.6, "Vzz_axis": "at 87° to its shortest bond (to Ac)", "isotope": "127I", "quadrupole_coupling_size_MHz": 153, "highest_NQR_line_MHz": 43.3}}}, "structure": {"cell": {"a": 8.821, "c": 22.734}, "sites": [["Cs", "3a", 0, 0, 0], ["Tl", "3a", 0, 0, 0.2043], ["Tl", "3a", 0, 0, 0.7268], ["Ac", "3a", 0, 0, 0.5272], ["I", "9b", 0.0375, 0.3419, 0.1165], ["I", "9b", 0.0849, 0.7287, 0.2871]], "relaxed_in": "r²SCAN+rVV10", "starting_structure": "a calculated one from the Alexandria database"}, "ground_state": {"method": "r²SCAN+rVV10", "program": "dft", "energy_above_hull_meV_per_atom": 81, "magnetic_order": "none"}, "notes_on_the_results": {"notes": ["By Löwdin's projections, I1's p orbital along the axis of Vzz holds 1.82 electrons, and the two across it 1.73 each on average; I2's p orbital along the axis of Vzz holds 1.82 electrons, and the two across it 1.73 each on average. These counts move charge from anions to cations, so they compare only between sites with like neighbours, and to about 0.03 electron. In our tests an imbalance of under 0.2 electron followed the gradient poorly."]}, "run_times": {"this_property": ["r²SCAN+rVV10 single point with electric field gradients (10 atoms, 98 k-points): 2.5 min on 4 vCPUs (Intel Xeon).", "r²SCAN+rVV10 single point (10 atoms, 98 k-points): 2.3 min on 4 vCPUs (Intel Xeon).", "Together these used 19 vCPU-minutes."]}}